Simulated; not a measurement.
{"material": "amorphous Si₇₂Ca₁₇Y₁₁ oxynitride with 33% N", "nominal_atomic_percent": {"Ca": 6.74, "N": 19.92, "O": 40.45, "Si": 28.53, "Y": 4.36}, "how_its_cells_were_made": "The learned potential PET-MAD-S 1.6 cooled 6 melts of about 100 atoms (starting temperature 3900 to 4400 K) at 86 to 96 K/ps, with its pressure corrected to DFT's, to 45% of their starting temperature, and then to 300 K in a few ps. VASP, in r²SCAN+rVV10 without spin, then relaxed each glass's atoms and volume at 0 K. Springs kept the hot anions from pairing. So fast a quench leaves more disorder than a real glass has, and the composition may really crystallise or unmix.", "cells": 5, "density": {"method": "The volume that VASP's r²SCAN+rVV10 gave after the learned potential's quench.", "known_error": "It was 4% from the measured density (root mean square) in 45 oxide glasses and dense films.", "g_per_cm3": 2.99}, "thermal_conductivity": {"method": "Calculated by the harmonic theory of Allen and Feldman, in r²SCAN+rVV10 without spin, by our plane-wave PAW DFT code. That relaxed each cell's atoms again at its volume, to 0.003 eV/Å, and found its force constants by perturbation theory, at 500 eV and Γ. They were interpolated to 4×4×4 wavevectors, with the long-ranged forces of the Born charges. A mode's diffusivity sums its couplings to the others by the heat flux, and we gave that sum's delta function a Gaussian's standard deviation of 1.4 to 1.5 meV, which is four spacings of the lower half of the modes. The modes have Bose–Einstein statistics, and the structure is frozen at every temperature. Anharmonicity, the long free paths of sound waves, any electrons' heat and a film's interfaces are left out.", "known_error": "It usually reads low, and it failed its check on films. For about 55 bulk oxide glasses at room temperature, it gave a median 0.8 of the measured value, and 0.65 to 1.1 for eight in ten. About a quarter of those were measured as diffusivities, which we multiplied by our own heat capacities. For 19 oxide and nitride films the median was 0.8 too, but that range was 0.5 to 1.6, and it predicted the changes between one laboratory's films no better than assuming none. In–Zn and In–Ga–Zn oxides read 0.45 to 0.75, and no oxide of Hf or Zr could be checked. Other temperatures are nearly unchecked, and the cold values can be much lower still, as Si₃N₄'s was at 100 K.", "numerical_tests": "In tests on three to fourteen oxide cells each, other k-points, a higher cutoff or HSE06 moved the value at 300 K by under 2%. Twice the atoms moved Al₂O₃'s by 2%, and SiO₂'s by −1 ± 8%. VASP's force constants, with our own sum, agreed within 3% in two cells.", "cautions": ["Some of these results are doubtful; see the notes after them."], "at_300_k_w_per_m_k": 0.838, "its_standard_error_over_the_cells": 0.03, "by_cell_at_300_k_w_per_m_k": {"1": 0.878, "2": 0.88, "3": 0.734, "4": 0.847, "5": 0.848}, "thermal_diffusivity_at_300_k_mm2_per_s": 0.427, "by_temperature_w_per_m_k": {"100 K": 0.4, "150 K": 0.568, "200 K": 0.686, "250 K": 0.773, "300 K": 0.838, "400 K": 0.926, "500 K": 0.98, "600 K": 1.01}, "notes_on_the_results": {"cautions": ["In cell 1, some interpolated modes away from Γ are imaginary, and are left out."]}}, "minimum_thermal_conductivity": {"method": "Cahill and Pohl's formula, for comparison, with the speeds of sound from Voigt's averages of VASP's r²SCAN+rVV10 elastic constants. For those a learned potential proposed how the ions follow a strain.", "known_error": "For about 75 oxides and nitrides, the value at 300 K was a median 1.0 times the measured one, and 0.7 to 1.6 for eight in ten. Such cells' Young's moduli average about a fifth under the measured ones, so the speeds are probably a tenth low.", "longitudinal_and_transverse_speeds_km_per_s": [6.62, 3.74], "at_300_k_w_per_m_k": 1.2, "at_high_temperature_w_per_m_k": 1.4}, "thermodynamics": {"method": "Our harmonic sums over the same r²SCAN+rVV10 modes of our DFT code, at constant volume.", "known_error": "They weren't checked against measurements. They leave out anharmonicity, expansion, the glass transition and the configurational entropy.", "heat_capacity_j_per_g_k": {"100 K": 0.231, "150 K": 0.368, "200 K": 0.483, "250 K": 0.578, "300 K": 0.655, "400 K": 0.77, "500 K": 0.845, "600 K": 0.895}, "vibrational_entropy_at_300_k_j_per_k_and_mole_of_atoms": 14.6, "zero_point_energy_mev_per_atom": 95.7}, "vibrations": {"method": "Our sums over the same harmonic r²SCAN+rVV10 modes and Allen–Feldman diffusivities of our DFT code, with the cells pooled. A participation ratio is 1 where all atoms share a mode's energy equally.", "known_error": "They weren't checked against measurements. In four cells of various glasses, VASP's wavenumbers agreed within about 5 cm⁻¹ (root mean square). So small a cell describes the lowest band poorly, and overstates a localised mode's participation ratio.", "columns": ["per cent of the modes", "their mean diffusivity in mm²/s", "per cent of the conductivity at 300 K", "their mean participation ratio at Γ", "per cent of the infrared intensity at Γ, by the Born charges of every cell"], "by_wavenumber_per_cm": {"0 to 100": [4.8, 0.884, 15.6, 0.24, 0.6], "100 to 200": [13.5, 0.564, 27.3, 0.33, 2.3], "200 to 300": [13.9, 0.461, 21.3, 0.42, 4.2], "300 to 400": [12.6, 0.384, 14.4, 0.46, 4.8], "400 to 500": [12.0, 0.331, 10.3, 0.44, 9.1], "500 to 600": [7.5, 0.255, 4.2, 0.35, 5.8], "600 to 700": [6.1, 0.199, 2.1, 0.28, 4.6], "700 to 800": [6.1, 0.183, 1.6, 0.23, 7.6], "800 to 900": [5.8, 0.13, 0.8, 0.16, 16.2], "900 to 1000": [7.2, 0.192, 1.1, 0.17, 22.0], "1000 to 1100": [6.3, 0.241, 0.9, 0.16, 15.8], "1100 to 1200": [3.5, 0.185, 0.3, 0.09, 6.1], "1200 to 1300": [0.6, 0.092, 0.0, 0.04, 1.1]}}, "dielectric_response": {"method": "Perturbation theory in r²SCAN+rVV10 by our DFT code, on a shifted 2×2×2 mesh, with the ions' part from the harmonic modes at Γ. One soft mode can dominate that part in a cell, so these are medians over every cell.", "known_error": "These weren't themselves checked against measurements. In 356 oxide cells both constants were a median 2% above those of a method in VASP, whose static constant erred by about 25% against measured oxides. That one was 1.6 to 1.8 times too high for five of nine films with much La or Zr, and only 0.4 to 0.6 of the four highest measured constants, those of Nb₂O₅, SrTa₂O₆, LaLuO₃ and a bismuth borate.", "electronic_dielectric_constant": 3.01, "static_dielectric_constant": 8.18, "mean_born_charges_e": {"Ca": 2.38, "N": -2.2, "O": -1.89, "Si": 3.1, "Y": 3.59}}, "notes_on_the_results": {"remarks": ["One melt gave no relaxation. The relaxation stalled."]}, "run_times": ["r²SCAN+rVV10 relaxation, perturbation theory with a field and Allen–Feldman sums in our DFT code, 5 runs (96 to 103 atoms): 357 to 474 s each on 16 vCPUs (AMD EPYC)."]}